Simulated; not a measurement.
{"formula": "CdInPS", "space_group": "R3m", "property": "band gap under pressure", "method": {"name": "r²SCAN+rVV10, from cells of slightly less and more volume with the shape and atoms relaxed, at 0 K", "program": "dft", "known_error": "In our tests of r²SCAN on nine mostly stiff crystals without moments, the gap's dE/d ln V was on average 1.0 eV from the measured one and its dE/dP 7 meV per GPa, though a soft crystal's error per GPa can be many times that."}, "notes": ["The remaining notes are on the crystal's structure and ground state.", "The gap in r²SCAN+rVV10 is typically 20 to 30% too narrow, by our tests."], "values": {"gap_slope_with_pressure_meV_per_GPa": 56.3, "gap_slope_with_log_volume_eV": -3.75, "least_direct_gap_slope_with_log_volume_eV": -3.75, "hydrostatic_bulk_modulus_GPa": 66.5}, "structure": {"cell": {"a": 4.146, "c": 20.379}, "sites": [["Cd", "3a", 0, 0, 0], ["In", "3a", 0, 0, 0.4965], ["P", "3a", 0, 0, 0.1241], ["S", "3a", 0, 0, 0.6206]], "relaxed_in": "r²SCAN+rVV10", "starting_structure": "a calculated one, made by putting other elements into a structure from the Materials Project or the Crystallography Open Database and relaxing it with the learned potential PET-OMat"}, "ground_state": {"method": "r²SCAN+rVV10", "program": "dft", "energy_above_hull_meV_per_atom": 12, "band_gap_eV": 1.14, "magnetic_order": "none"}, "notes_on_the_results": {"notes": ["With 2% less and more volume (steps of 0.02 in ln V), and the shape and atoms relaxed, the pressure changes by +1.39 and −1.27 GPa, which is a bulk modulus of 66.5 GPa. Each 1% of volume changes a by 0.34% and c by 0.33%.", "The r²SCAN+rVV10 gap changes by +74 meV when squeezed and by −76 meV when stretched, so dE/d ln V is −3.75 eV and dE/dP is 56.3 meV per GPa.", "The gap stays direct, so the least direct gap has nearly the same slope."]}, "run_times": {"this_property": ["r²SCAN+rVV10 relaxation in a fixed cell, 5 runs (4 atoms, 392 k-points): from 15 s (2 steps) to 65 s (4 steps) on 4 vCPUs (AMD EPYC), summing to 3.4 min.", "r²SCAN+rVV10 single point with band energies, 3 runs (4 atoms, 108 k-points, bands at 39 k-points): 8 to 11 s each on 4 vCPUs (AMD EPYC), summing to 30 s.", "Together these used 16 vCPU-minutes."]}}